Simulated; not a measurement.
{"film": "amorphous Ga₂O₃", "defect": "one H in an oxygen vacancy", "method": "Plane-wave PAW DFT in VASP 6.6.1, with the potentials In_d, Ga_d_GW, Zn, O and H, at 450 eV, in a periodic amorphous cell of about 72 metal atoms, made self-consistent at the one k-point (¼, ¼, ¼). Each run begins with a rough one in PBEsol, which in a charged cell gives a BRMIX warning, as it starts from neutral atoms. Every run is a single point at a structure that r²SCAN relaxed in our DFT code, in a cell that a learned potential had quenched. A defect's structure is a minimum from a search about one site. It needn't be the lowest there, nor its charge the stable one. The cell has one defect for about 100 O, and a uniform background cancels any charge. Its O are matched to the perfect film's by the least movement, which also names any vacant site, and a distance from the defect is from the nearest of that site and its H. r²SCAN and LAK are meta-GGAs, and HSE06 is a screened hybrid. A hyperfine coupling, as ESR or ENDOR sees it, is between the cell's one unpaired electron and a nucleus, with the atoms at rest, scalar relativity and no spin–orbit coupling. It has an isotropic (Fermi contact) part and a dipolar one, and its principal values include both. The core's polarisation is included for O, and left out for the metals. The nuclear g-factors are 5.586 for ¹H, −0.758 for ¹⁷O, 1.231 for ¹¹⁵In, 1.344 for ⁶⁹Ga and 0.350 for ⁶⁷Zn, from PySCF's table. An atom's spin is that within its own sphere, so the atoms' spins add up to less than one, and H's small sphere holds only about 37% of a neutral H atom's. The spread is the share of the atoms over which the spin lies, by the participation ratio of their spins' sizes. The pattern's standard deviation is that in field of all the ESR lines together, resolved splittings included, from the couplings of all the cell's In, Ga and H, taken as those isotopes, over all directions, at a g of 2 and in a much greater field. It isn't one line's width, and where one nucleus gives most of it, ESR may see separate lines. In, Ga and Zn count as bonded to O within 2.65, 2.35 and 2.5 Å, and to H within 2.45, 2.2 and 2.25, and H to O within 1.3.", "film's_making": "The film is modelled by 8 cubic, periodic and stoichiometric cells of 180 atoms, with no surface and no hydrogen of their own. A learned potential cooled each from a melt, at 10 K/ps from 1,900 to 700 K, at no pressure. r²SCAN relaxed the cells to zero pressure, though a cube keeps a shear stress of about 1 GPa, and aged them: it put a vacancy (neutral, and +2) or a proton at each O, or a hydride beside each metal atom, relaxed, undid that and relaxed again, and kept any form that was over 0.04 eV lower with no O–O or metal–metal bond. A wider search can still find lower ones. A sputtered or ALD film isn't made so, and its structure may differ.", "known_errors": "Such a form is almost never the stable one, and many sites have none. Of about 2,100, 99% lay over the mean of the two neighbouring charges in HSE06, and a neutral H atom by 1.7 to 3.2 eV. In eight small radicals in r²SCAN, each element's largest principal values were on average within 3% of those of PySCF with all electrons. In another, whose spin lies in a p orbital of O, r²SCAN's isotropic part there was 50% too large, and HSE06's 4%. At a Zn with spin in its d shell, the core's term that is left out can exceed the isotropic coupling. In six defects' cells in r²SCAN, four k-points moved the largest isotropic coupling by at most 3%, though in three the gap closed, so a larger cell, which wasn't tried, might not hold the electron so. LAK's and HSE06's values are at r²SCAN's structure, and would differ at their own. No second code has repeated a film.", "lab_check": "Against the largest principal values at ten nuclei, of interstitial Zn in ZnSe, H in CaF₂, muonium in MgO and the radicals ZnH, GaO and InO, HSE06's median miss was 5%, with eight within 30%, which passes our bars of 15% and three quarters. r²SCAN's was 5%, and LAK's 6%. But the only Ga and In among them, in GaO and InO, were 46 and 68% too small in HSE06, 30 and 44% in r²SCAN, and 10 and 12% in LAK. We found no measured coupling of a vacancy, or in a film.", "series": "Hyperfine couplings: single H atoms in oxygen vacancies in amorphous Ga₂O₃", "cell": {"name": "cell 1, site 80, from a later search", "atoms_with_no_defect": "Ga72 O108", "side_Å": 12.95, "film's_density_g/cm³": 5.26}, "charge": "0", "hydrogen_is": "H on metal", "metals_about_the_vacant_site_in_the_perfect_film": "Ga3", "atoms_within_4_Å_of_the_defect_or_described_below,_by_their_numbers_in_this_cell,_xyz_in_Å": "the vacant site: -0.27 -0.34 0.17; H 179: 0.00 0.00 0.00; Ga 18: 0.67 0.21 -1.40; Ga 57: -2.39 -0.20 0.07; Ga 45: 0.04 -2.21 1.42; O 117: -2.17 -1.02 -1.54; O 101: -2.36 -0.34 1.87; O 151: -0.16 1.69 -2.21; O 110: -1.70 -2.65 0.85; O 163: 2.54 -1.23 0.50; O 167: 0.50 -1.20 -2.58; O 162: -2.36 1.64 -0.39; O 81: 2.44 0.38 -1.73; Ga 5: 2.20 -0.19 2.07; O 103: 0.80 0.87 2.79; Ga 13: -1.04 0.37 3.05; O 119: -0.26 -1.52 3.17; Ga 70: -1.06 -2.09 -2.51; Ga 64: -2.01 1.88 -2.24; O 146: 1.10 -3.62 0.75; O 152: -1.52 2.26 2.37; Ga 71: 3.75 0.11 -0.41; Ga 53: 0.88 3.24 -1.95; O 169: 3.55 0.93 1.32; Ga 12: -3.05 -2.13 2.26; O 150: 2.03 3.35 -0.50; O 164: -4.23 -0.28 -0.31; Ga 3: -0.89 -2.68 4.45; Ga 54: 0.78 -5.17 -0.27", "electrons": "one more than O²⁻, OH⁻, H⁻ and H₂ need", "spin's_spread": {"r²SCAN": 0.028, "LAK": 0.027, "HSE06": 0.026}, "atom_with_the_most_spin_in_its_sphere": {"r²SCAN": "Ga 45", "LAK": "Ga 45", "HSE06": "Ga 45"}, "nuclei,_which_are_any_H_and_the_atoms_with_the_most_spin_or_contact_density": [{"nucleus": "¹H of atom 179", "neighbours_(and_how_many_O_each_metal_has)": "Ga at 1.56 Å (3 O); nearest O at 2.79 and 2.85 Å", "spin_in_s,_p_and_d": {"r²SCAN": "0.003 0.002 0.000", "LAK": "0.002 0.003 0.000", "HSE06": "0.002 0.003 0.000"}, "isotropic_coupling_MHz": {"r²SCAN": 13.5, "LAK": 8.9, "HSE06": 8.4}, "principal_values_MHz": {"r²SCAN": [6.0, 7.1, 27.4], "LAK": [1.0, 2.3, 23.3], "HSE06": [0.4, 1.5, 23.2]}}, {"nucleus": "⁶⁹Ga of atom 45", "neighbours": "O at 1.88, 1.89 and 1.90 Å; nearest metal Ga at 3.03 Å", "from_the_defect_Å": 2.27, "in_the_perfect_film": "O at 1.89, 1.89, 1.93, 1.93 and 2.06 Å; nearest metal Ga at 2.89 Å", "moved_from_there_Å": 0.4, "spin_in_s,_p_and_d": {"r²SCAN": "0.183 0.097 0.008", "LAK": "0.192 0.100 0.006", "HSE06": "0.191 0.097 0.011"}, "isotropic_coupling_MHz": {"r²SCAN": 3701, "LAK": 3916, "HSE06": 3823}, "principal_values_MHz": {"r²SCAN": [3639, 3642, 3823], "LAK": [3846, 3849, 4052], "HSE06": [3759, 3762, 3950]}}, {"nucleus": "¹⁷O of atom 119", "neighbours_(and_how_many_O_each_metal_has)": "Ga at 1.84 Å (5 O), Ga at 1.90 Å (3 O), Ga at 2.04 Å (5 O)", "from_the_defect_Å": 3.22, "in_the_perfect_film": "Ga at 1.88 Å (5 O), Ga at 1.89 Å (5 O), Ga at 2.06 Å (5 O)", "moved_from_there_Å": 0.29, "spin_in_s,_p_and_d": {"r²SCAN": "0.015 0.064 0.000", "LAK": "0.014 0.067 0.000", "HSE06": "0.016 0.063 0.000"}, "isotropic_coupling_MHz": {"r²SCAN": -139, "LAK": -137, "HSE06": -143}, "principal_values_MHz": {"r²SCAN": [-126, -127, -165], "LAK": [-125, -125, -162], "HSE06": [-130, -130, -170]}}, {"nucleus": "¹⁷O of atom 146", "neighbours_(and_how_many_O_each_metal_has)": "Ga at 1.87 Å (4 O), Ga at 1.88 Å (4 O), Ga at 1.89 Å (3 O)", "from_the_defect_Å": 3.6, "in_the_perfect_film": "Ga at 1.86 Å (4 O), Ga at 1.87 Å (4 O), Ga at 1.89 Å (5 O)", "moved_from_there_Å": 0.19, "spin_in_s,_p_and_d": {"r²SCAN": "0.011 0.042 0.000", "LAK": "0.010 0.046 0.000", "HSE06": "0.011 0.041 0.000"}, "isotropic_coupling_MHz": {"r²SCAN": -100, "LAK": -99, "HSE06": -103}, "principal_values_MHz": {"r²SCAN": [-91, -92, -118], "LAK": [-90, -91, -117], "HSE06": [-93, -94, -121]}}, {"nucleus": "⁶⁹Ga of atom 18", "neighbours": "O at 1.81, 1.85 and 1.88 Å; H at 1.56 Å; nearest metal Ga at 3.08 Å", "from_the_defect_Å": 1.56, "in_the_perfect_film": "O at 1.81, 1.83, 1.85 and 1.87 Å; nearest metal Ga at 3.08 Å", "moved_from_there_Å": 0.1, "spin_in_s,_p_and_d": {"r²SCAN": "0.020 0.018 0.001", "LAK": "0.021 0.019 0.000", "HSE06": "0.020 0.018 0.001"}, "isotropic_coupling_MHz": {"r²SCAN": 409, "LAK": 420, "HSE06": 399}, "principal_values_MHz": {"r²SCAN": [398, 398, 433], "LAK": [408, 408, 445], "HSE06": [388, 388, 422]}}, {"nucleus": "⁶⁹Ga of atom 3", "neighbours": "O at 1.84, 1.84, 1.92, 1.94 and 2.10 Å; nearest metal Ga at 2.91 Å", "from_the_defect_Å": 4.92, "in_the_perfect_film": "O at 1.87, 1.88, 1.92, 1.95 and 2.09 Å; nearest metal Ga at 2.91 Å", "moved_from_there_Å": 0.22, "spin_in_s,_p_and_d": {"r²SCAN": "0.009 0.007 0.002", "LAK": "0.008 0.007 0.002", "HSE06": "0.008 0.007 0.002"}, "isotropic_coupling_MHz": {"r²SCAN": 170, "LAK": 156, "HSE06": 150}, "principal_values_MHz": {"r²SCAN": [165, 165, 180], "LAK": [150, 151, 166], "HSE06": [145, 145, 160]}}, {"nucleus": "⁶⁹Ga of atom 54", "neighbours": "O at 1.83, 1.83, 1.86 and 1.88 Å; nearest metal Ga at 2.82 Å", "from_the_defect_Å": 4.97, "in_the_perfect_film": "O at 1.83, 1.83, 1.86 and 1.86 Å; nearest metal Ga at 2.83 Å", "moved_from_there_Å": 0.13, "spin_in_s,_p_and_d": {"r²SCAN": "0.006 0.004 0.001", "LAK": "0.005 0.004 0.001", "HSE06": "0.005 0.004 0.001"}, "isotropic_coupling_MHz": {"r²SCAN": 116, "LAK": 103, "HSE06": 102}, "principal_values_MHz": {"r²SCAN": [112, 113, 123], "LAK": [99, 100, 110], "HSE06": [98, 99, 109]}}], "ESR_pattern's_standard_deviation_mT": {"whole": {"r²SCAN": 149.1, "LAK": 157.6, "HSE06": 153.8}, "without_the_nucleus_that_adds_most": {"r²SCAN": 19.4, "LAK": 19.0, "HSE06": 18.3}}, "run_times": ["r²SCAN single point with spin, and hyperfine couplings, in VASP (180 atoms): 1,706 s on 16 vCPUs (AMD EPYC).", "LAK single point with spin, and hyperfine couplings, in VASP (180 atoms): 2,141 s on 16 vCPUs (AMD EPYC).", "HSE06 single point with spin, and hyperfine couplings, in VASP (180 atoms): 4,382 s on 32 vCPUs (Intel Xeon)."]}